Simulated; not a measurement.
{"formula": "SiTe2", "space_group": "P2_1/c", "property": "spin–orbit splittings at the band edges", "method": {"name": "r²SCAN with spin–orbit coupling", "program": "dft", "known_error": "In our tests on 11 semiconductors with no atom heavier than tellurium, r²SCAN's split-off energies were typically 5% under the measured ones (in Carrier and Wei, arXiv:cond-mat/0403409), while its gaps are usually too narrow, and its spin splittings have had only one test against measurement (Sakano et al., arXiv:1205.3005)."}, "notes": ["The bands, and so the gap, were made self-consistent with spin–orbit coupling, with no atom moved.", "The crystal has an inversion, which with time reversal keeps every level twofold, so no band's spins are split.", "The remaining notes are on the crystal's structure and ground state.", "Without spin–orbit coupling, a narrow gap in r²SCAN+rVV10 of a compound of Sb, Te, Hg or Tl can be too wide as well as too narrow.", "With spin–orbit coupling a gap in r²SCAN+rVV10 is usually too narrow, so it needn't be nearer the real one than the gap without."], "caution": "The crystal's structure or ground state is in some doubt; see the notes after the results.", "structure": {"cell": {"a": 8.576, "b": 8.872, "c": 15.985, "beta": 104.44}, "sites": [["Si", "4e", 0.0563, 0.1333, 0.3363], ["Si", "4e", 0.2053, 0.129, 0.667], ["Si", "4e", 0.3629, 0.1306, 1.0004], ["Te", "4e", 0.0682, 0.127, 0.9227], ["Te", "4e", 0.0878, 0.6172, 0.9139], ["Te", "4e", 0.2333, 0.6175, 0.2489], ["Te", "4e", 0.2736, 0.1314, 0.2542], ["Te", "4e", 0.4179, 0.1221, 0.5811], ["Te", "4e", 0.4318, 0.6081, 0.5896]], "relaxed_in": "r²SCAN+rVV10", "starting_structure": "a guess, made by putting other elements into another crystal's structure, and relaxing or resizing it with learned potentials"}, "values": {"r²SCAN_gap_without_the_coupling_eV": 1.05, "r²SCAN_gap_with_the_coupling_eV": 0.91, "valence_top_at": "Γ", "conduction_bottom_at": "Γ", "valence_spin_splitting_meV": 0, "valence_spin_splitting_coefficient_α_eV_Å": 0, "conduction_spin_splitting_meV": 0, "conduction_spin_splitting_coefficient_α_eV_Å": 0}, "ground_state": {"method": "r²SCAN+rVV10", "program": "dft", "energy_above_hull_meV_per_atom": 0, "magnetic_order": "none"}, "notes_on_the_results": {"notes": ["Without the coupling, neither edge is a threefold level that lies clear of the other bands, so no split-off energy is given.", "The remaining notes are on the crystal's structure and ground state.", "The ground state's band edges weren't searched for again with spin–orbit coupling, so its gap with that may be too wide."]}, "run_times": {"this_property": ["r²SCAN single point, 2 runs (36 atoms): 11 s (12 k-points) and 24 s (36 k-points) on 16 vCPUs.", "r²SCAN single point with band energies, 2 runs (36 atoms, 12 k-points): 12 s (bands at 5 k-points) and 29 s (bands at 36 k-points) on 16 vCPUs (AMD EPYC).", "r²SCAN+SOC single point with band energies (36 atoms, 12 k-points, with a search for the band edges over many further k-points): 59 s on 16 vCPUs (Intel Xeon).", "Together these used 36 vCPU-minutes."]}}